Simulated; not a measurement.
{"formula": "NaVO3", "space_group": "Pnma", "property": "Seebeck coefficient against doping and temperature", "of": {"carriers": "electrons"}, "method": {"name": "Boltzmann equation at a constant relaxation time, on HSE06's bands with spin–orbit coupling, as our own script fitted them to its levels and r²SCAN's", "program": "The DFT code and BoltzTraP2 26.3.1", "known_error": "In our only tests with gaps over 1 eV in r²SCAN, on three oxides and TiCoSb, whose gaps reach 2.2 eV, it fell short of all 14 measured coefficients, typically by a third. Our checks add no k-points between the lines that a note describes, so a value can occasionally be off by several times what they show, above all where many bands cross near an edge, as in a supercell."}, "notes": ["Each mass is that of one parabolic band with as many electrons and the same conductivity or Seebeck coefficient.", "While one sign of carrier conducts, the coefficient depends on how the relaxation time changes with energy, and not on its length. The second set of values has scattering in proportion to the density of states, which in doped crystals missed measurements by more, nearly always falling short, and sometimes had the wrong sign.", "Doping only moves the Fermi level in the static crystal's bands, which is crude at 10²¹ per cm³. Phonon drag and polarons are left out, and whether the crystal can be so doped or so heated isn't calculated.", "The remaining notes are on the crystal's structure and ground state.", "A real form can lie above another if it is made at high pressure or temperature. DFT can also misrank two forms, as r²SCAN puts rutile above anatase, and hcp Co above bcc.", "In a chromate or an alkali metal's vanadate, the gap in r²SCAN can be too wide, as four were by 15 to 23% in our tests."], "caution": "Some of these results are doubtful; see the notes after them.", "values": {"net_doping_per_cm3": [1e+18, 1e+19, 1e+20, 1e+21], "seebeck_coefficient_microvolt_per_K": {"300 K": [-782, -584, -387, -200], "600 K": [-850, -652, -453, -256], "900 K": [-872, -673, -475, -275]}, "seebeck_coefficient_with_scattering_by_density_of_states_microvolt_per_K": {"300 K": [-739, -541, -347, -183], "600 K": [-870, -672, -474, -283], "900 K": [-898, -699, -501, -302]}, "seebeck_coefficient_by_axis_microvolt_per_K": {"a": {"300 K": [null, null, null, null], "600 K": [null, null, null, null], "900 K": [null, null, null, null]}, "b": {"300 K": [-799, -601, -404, -215], "600 K": [-862, -663, -465, -266], "900 K": [-879, -681, -482, -281]}, "c": {"300 K": [-736, -538, -340, -142], "600 K": [-775, -576, -378, -175], "900 K": [-792, -594, -395, -192]}}, "conductivity_over_relaxation_time_1e18_per_ohm_m_s": {"300 K": [0.0051, 0.051, 0.5, 4.8], "600 K": [0.0048, 0.048, 0.48, 4.7], "900 K": [0.0047, 0.047, 0.47, 4.7]}, "conductivity_over_relaxation_time_by_axis_1e18_per_ohm_m_s": {"a": {"300 K": [null, null, null, null], "600 K": [null, null, null, null], "900 K": [null, null, null, null]}, "b": {"300 K": [0.012, 0.12, 1.2, 12], "600 K": [0.013, 0.13, 1.3, 13], "900 K": [0.013, 0.13, 1.3, 13]}, "c": {"300 K": [0.0021, 0.021, 0.21, 1.8], "600 K": [0.0012, 0.012, 0.12, 1.1], "900 K": [0.00082, 0.0082, 0.081, 0.73]}}, "fermi_level_above_the_conduction_band_bottom_eV": {"300 K": [-0.17, -0.11, -0.05, 0.02], "600 K": [-0.39, -0.27, -0.15, -0.03], "900 K": [-0.63, -0.45, -0.27, -0.08]}, "conductivity_mass_in_electron_masses": {"300 K": [5.6, 5.6, 5.6, 5.8], "600 K": [5.9, 5.9, 5.9, 5.9], "900 K": [6.0, 6.0, 6.0, 6.0]}, "seebeck_mass_in_electron_masses": {"300 K": [9.4, 9.4, 9.4, 9.6], "600 K": [7.9, 7.9, 7.9, 7.7], "900 K": [6.2, 6.2, 6.2, 6.0]}, "highest_power_factor_over_relaxation_time_1e10_W_per_m_K2_s": {"300 K": 19, "600 K": 31, "900 K": 35}, "doping_at_that_power_factor_per_cm3": {"300 K": 1e+21, "600 K": 1e+21, "900 K": 1e+21}, "seebeck_coefficient_at_that_power_factor_microvolt_per_K": {"300 K": -200, "600 K": -256, "900 K": -275}, "gap_of_these_bands_eV": 4.65}, "structure": {"cell": {"a": 14.3, "b": 3.591, "c": 5.336}, "sites": [["Na", "4c", 0.1722, 0.25, 0.1171], ["V", "4c", 0.4142, 0.25, 0.0749], ["O", "4c", 0.0524, 0.25, 0.4997], ["O", "4c", 0.3152, 0.25, 0.9128], ["O", "4c", 0.3893, 0.25, 0.373]], "relaxed_in": "r²SCAN", "starting_structure": "a measured one from the Crystallography Open Database"}, "ground_state": {"method": "r²SCAN", "program": "dft", "energy_above_hull_meV_per_atom": 10, "magnetic_order": "none"}, "notes_on_the_results": {"notes": ["The electrons are so heavy that they may hop rather than move in bands, which the calculation assumes.", "The bands are r²SCAN's, corrected by a fit to HSE06's own levels at 38 k-points. Near the edges the fit misses a point that is left out of it by about 6 meV, on average.", "The bands have a gap of 4.65 eV, against a gap of 3.37 eV in r²SCAN with spin–orbit coupling.", "The sums count the calculated bands' states within 1.2 eV of the band edges, with BoltzTraP2's limit on the Fermi function's argument (fd._FD_XMAX) set to 60. For the second set, our script finds the mean squared velocity at each energy in bins of 0.005 meV, on up to eight randomly shifted k-meshes.", "BoltzTraP2 interpolated the bands from 630 k-points that symmetry leaves distinct, and misses further points near the edges by about 1 meV. The crystal's lattice planes lie up to 14.3 Å apart, so each k-point near a band edge was put on a line of 16 across the zone, at right angles to those planes. As a check, the sums were repeated with lines of half as many, and with a Fourier series that is smoother from one line to the next, each time with other random shifts. That changes the given tables of Seebeck coefficients and conductivities by 1% or less, with a coefficient's size taken as at least 86 μV/K and at most 500. Any that it changes by over 5%, or doesn't give, is null, as is an axis's coefficient wherever its conductivity is. So is any mass or power factor that rests on one, or itself changes by over 10%, or whose best doping isn't settled.", "The values without an axis are for grains of all orientations side by side. It can conduct under 5% as well along a as it does at best, so the coefficient there is of little use.", "The highest power factor is sought among the dopings of 10¹⁷ to 10²¹ per cm³ that give the coefficient the carriers' own sign, and leave the Fermi level within 0.5 eV of the gap. At 300, 600 and 900 K it is still rising at one of those limits.", "The remaining notes are on the crystal's structure and ground state.", "The crystal lies 10 meV per atom above another structure of this formula, one from the Materials Project in space group C2/c."]}, "run_times": {"this_property": ["r²SCAN+SOC single point with band energies, 5 runs (20 atoms, 40 k-points): from 12 s (bands at 8 k-points) to 53 s (bands at 72 k-points) on 16 vCPUs (Intel Xeon), summing to 2.8 min.", "Gaussian-process model of a hybrid's correction to the bands, 3 runs: 1 to 2 s each on 4 vCPUs (AMD EPYC), summing to 4 s.", "HSE06+SOC single point with band energies, 3 runs (20 atoms, 18 k-points, light settings): from 2.0 min (bands at 9 k-points) to 2.7 min (bands at 12 k-points) on 32 vCPUs (Intel Xeon), summing to 7.0 min.", "r²SCAN+SOC single point with band energies, 6 runs (20 atoms, 40 k-points, bands at 81 k-points): 36 s to 3.1 min each on 16 vCPUs (Intel Xeon), summing to 8.8 min.", "BoltzTraP2, band interpolation and Boltzmann transport, 3 runs (20 atoms, 20 bands): from 28 s (350 irreducible k-points) to 55 s (630 irreducible k-points) on 4 vCPUs (AMD EPYC), summing to 2.0 min.", "Together these used 7.0 vCPU-hours."]}}